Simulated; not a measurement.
{"formula": "MgScAlO4", "space_group": "Imma", "property": "orbital make-up of the electronic states", "method": {"name": "r²SCAN, with Löwdin's projections of the states", "program": "our DFT code", "known_error": "In our tests on 61 crystals, our DFT code and VASP agreed within 0.05 eV on a centre and 1 point on a share nine times in ten, but another choice of orbitals often changes a share by 10 to 60% of itself, and typically moves a centre by 0.1 eV, or by 0.3 for an early metal's d and 0.7 for a metal's p."}, "notes": ["Our DFT code projects the states on free atoms' orbitals, made orthogonal by Löwdin's method, and our own script averages over energy, so counts and shares are approximate.", "A shell's centre is the mean energy of the middle 80% of its filled states, over all its element's atoms, and its marks are the means around their 10% and 90% points. Its count includes its share of the bonds, so a formally empty shell has one too.", "What a shell has below the lowest energy that is counted, as in the 2s bands of N, O and F, is left out, so its count can be short.", "Energies are from the valence-band top, and states are counted down to −12 eV. A shell may have gaps between its marks, so its centre is a mean and needn't be a level. Weight in a distant band can pull a mark far out, and the centre too.", "The shares of the highest filled and the lowest empty state are means over any states that are degenerate with them. Those within 0.3 eV can differ, since a flatter band nearby can outweigh that state.", "The rest of the states lies in shells that aren't named, such as most elements' outer s, or in no orbital, as between the atoms. Most metals' empty p shells aren't projected on, so their neighbours' counts and shares take in part of that weight.", "The d shell of Sc is wide enough to take in part of the neighbours' states, so its weight in the filled states can be too high.", "The remaining notes are on the crystal's structure and ground state.", "The gap in r²SCAN is typically 20 to 30% too narrow, by our tests."], "caution": "The crystal's structure or ground state is in some doubt; see the notes after the results.", "structure": {"cell": {"a": 5.868, "b": 5.998, "c": 8.345}, "sites": [["Mg", "4c", 0.25, 0.25, 0.25], ["Sc", "4a", 0, 0, 0], ["Al", "4e", 0, 0.25, 0.6284], ["O", "8h", 0, 0, 0.7498], ["O", "8i", 0.2498, 0.25, 1.0001]], "relaxed_in": "r²SCAN", "starting_structure": "a calculated one from the Alexandria database"}, "values": {"filled_shells": {"Sc 3d": {"electrons_per_atom": 1.2, "centre_eV": -2.64, "lower_mark_eV": -4.4, "upper_mark_eV": -1.0}, "Al 3p": {"electrons_per_atom": 0.7, "centre_eV": -3.16, "lower_mark_eV": -4.2, "upper_mark_eV": -1.7}, "O 2p": {"electrons_per_atom": 5.2, "centre_eV": -1.99, "lower_mark_eV": -4.0, "upper_mark_eV": -0.5}}, "shares_within_0.3_eV_of_the_valence_band_top_percent": {"O 2p": 97, "Sc 3d": 1, "the rest": 2}, "shares_within_0.3_eV_of_the_conduction_band_bottom_percent": {"Sc 3d": 83, "O 2p": 7, "Al 3p": 1, "the rest": 10}, "shares_of_the_highest_filled_state_percent": {"O 2p": 98, "the rest": 1}, "shares_of_the_lowest_empty_state_percent": {"Sc 3d": 78, "O 2p": 4, "the rest": 18}}, "ground_state": {"method": "r²SCAN", "program": "our DFT code", "energy_above_hull_meV_per_atom": 78, "magnetic_order": "none"}, "notes_on_the_results": {"notes": ["The remaining notes are on the crystal's structure and ground state.", "Another structure of this formula, one from the Materials Project in space group R3m, lies 24 meV per atom below the crystal."]}, "run_times": {"this_property": ["Our DFT code, r²SCAN single point with density of states (14 atoms, 5×5×5 k-mesh, 12×12×12 k-mesh for the density of states): 15 s on 16 vCPUs (AMD EPYC)."]}}